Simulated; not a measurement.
{"formula": "Gd4GaSbS9", "space_group": "Aea2", "property": "a calculation that gave no result", "of": "relaxed structure and ground state", "method": {"name": "r²SCAN", "program": "ABINIT 10.8.3", "in_general": "The crystal is relaxed with density functional theory in ABINIT, a plane-wave PAW code, using r²SCAN, a meta-GGA functional, with spin. DFT starts from a learned potential's guess (PET-MAD or PET-OMat) where that lies near the starting structure, and from the starting structure too where the guess goes far. A few collinear magnetic orders are tried wherever a moment survives, and the relaxation keeps the starting symmetry unless such an order lowers it. All this is at 0 K, for perfectly ordered crystals, without zero-point energy, spin–orbit coupling, a Hubbard U or long-range dispersion forces. ABINIT's PAW files are the JTH set, which was made with PBE."}, "notes": ["Its times may leave out other runs that it had begun."], "structure": {"relaxed_in": null, "starting_structure": "a measured one from the Crystallography Open Database", "before_relaxation": {"space_group": "Aea2", "cell": {"a": 13.573, "b": 13.896, "c": 14.098}, "sites": [["Gd", "8b", 0.101, 0.172, 0], ["Gd", "8b", 0.1039, 0.1115, 0.4466], ["Gd", "8b", 0.1817, 0.1657, 0.7164], ["Gd", "8b", 0.1859, 0.3907, 0.4893], ["Ga", "8b", 0.0923, 0.3948, 0.2267], ["Sb", "8b", 0.1127, 0.4204, 0.7597], ["S", "4a", 0, 0, 0.0077], ["S", "4a", 0, 0, 0.6365], ["S", "8b", 0.0072, 0.1948, 0.8212], ["S", "8b", 0.0677, 0.253, 0.5746], ["S", "8b", 0.0815, 0.0936, 0.2481], ["S", "8b", 0.0994, 0.41, 0.9325], ["S", "8b", 0.19, 0.3021, 0.1313], ["S", "8b", 0.1973, 0.4885, 0.314], ["S", "8b", 0.2459, 0.2342, 0.3832], ["S", "8b", 0.249, 0.0572, 0.0691]]}}, "notes_on_the_results": {"notes": ["It was stopped before it finished."]}, "run_times": {"this_calculation": ["The learned potential PET-OMat, first guess at the structure, which DFT may not use (60 atoms): 10 s on 4 vCPUs (Intel Xeon).", "ABINIT, r²SCAN single point, unfinished (60 atoms, 4 k-points, spin-polarised, light settings): 8.0 h on 32 vCPUs (AMD EPYC).", "Together these used 256 vCPU-hours."]}}